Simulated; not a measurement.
{"formula": "LaTc2C2", "space_group": "Fddd", "property": "orbital make-up of the electronic states", "method": {"name": "r²SCAN, with Löwdin's projections of the states", "program": "our DFT code", "known_error": "In our tests on 61 crystals, our DFT code and VASP agreed within 0.05 eV on a centre and 1 point on a share nine times in ten, but another choice of orbitals often changes a share by 10 to 60% of itself, and typically moves a centre by 0.1 eV, or by 0.3 for an early metal's d and 0.7 for a metal's p."}, "notes": ["Our DFT code projects the states on free atoms' orbitals, made orthogonal by Löwdin's method, and our own script averages over energy, so counts and shares are approximate.", "A shell's centre is the mean energy of the middle 80% of its filled states, over all its element's atoms, and its marks are the means around their 10% and 90% points. Its count includes its share of the bonds, so a formally empty shell has one too.", "Energies are from the Fermi level, and states are counted down to −12 eV, or −17 for La 5d and C 2p. A shell may have gaps between its marks, so its centre is a mean and needn't be a level. Weight in a distant band can pull a mark far out, and the centre too.", "Densities of states are of both spins, and are converged to about 5%, except beside narrow peaks and in dips. Those at the Fermi level are averaged over about 0.1 eV, so beside a steep edge they take in its tail.", "The rest of the states lies in shells that aren't named, such as most elements' outer s, or in no orbital, as between the atoms. Most metals' empty p shells aren't projected on, so their neighbours' counts and shares take in part of that weight.", "The d shell of La is wide enough to take in part of the neighbours' states, so its weight in the filled states and at the Fermi level can be too high.", "The f shell of La is empty in the free atom, so its count is mixed in from other states, and its weight in the filled states and at the Fermi level depends much on the projection."], "structure": {"origin_choice": 2, "cell": {"a": 6.659, "b": 8.972, "c": 9.668}, "sites": [["La", "8a", 0.125, 0.125, 0.125], ["Tc", "16g", 0.125, 0.125, 0.4859], ["C", "16f", 0.125, 0.4405, 0.125]], "relaxed_in": "r²SCAN", "starting_structure": "a calculated one, made by putting other elements into a structure from the Materials Project or the Crystallography Open Database and relaxing it with the learned potential PET-OMat"}, "values": {"filled_shells": {"La 5d": {"electrons_per_atom": 2.1, "centre_eV": null, "lower_mark_eV": null, "upper_mark_eV": -0.6}, "La 4f": {"electrons_per_atom": 0.2, "centre_eV": -1.67, "lower_mark_eV": -5.5, "upper_mark_eV": -0.2}, "Tc 4d": {"electrons_per_atom": 6.0, "centre_eV": -2.87, "lower_mark_eV": -6.8, "upper_mark_eV": -0.4}, "C 2p": {"electrons_per_atom": 3.1, "centre_eV": -4.32, "lower_mark_eV": -5.8, "upper_mark_eV": -2.4}}, "states_at_the_fermi_level_per_eV_per_atom": 0.41, "mean_states_per_eV_per_atom_in_ranges_from_the_fermi_level": {"−1.5 to 0 eV": 0.68, "−0.3 to 0 eV": 0.62, "0 to 0.3 eV": 0.37, "0 to 1.5 eV": 0.43}, "shares_at_the_fermi_level_percent": {"Tc 4d": 71, "La 5d": 10, "C 2p": 7, "La 4f": 4, "the rest": 7}, "states_at_the_fermi_level_per_eV_per_atom_of_its_element": {"La 5d": 0.21, "La 4f": 0.089, "Tc 4d": 0.73, "C 2p": 0.077}}, "ground_state": {"method": "r²SCAN", "program": "our DFT code", "energy_above_hull_meV_per_atom": 21, "magnetic_order": "none"}, "notes_on_the_results": {"notes": ["Part of La 5d lies far down, among the s bands, which pull its lower mark down to −8.8 eV, and can pull its centre too, which comes out at −2.80 eV, so neither is given as a value.", "Within 1.5 eV of the Fermi level the density of states, per eV and atom and averaged over about 0.1 eV, is highest (0.96) at −0.45 eV. It stays above half of that from −1.03 to −0.08 eV. Within 1.5 eV of the Fermi level it is lowest (0.25) at +0.60 eV."]}, "run_times": {"this_property": ["Our DFT code, r²SCAN single point with density of states (10 atoms, 8×8×8 k-mesh, 14×14×14 k-mesh for the density of states): 28 s on 16 vCPUs (Intel Xeon)."]}}